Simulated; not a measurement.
{"formula": "Ca3Fe2O7", "space_group": "Cmc2_1", "property": "pair of antisites", "of": {"defect": "Ca and Fe on each other's sites", "charge": 0}, "method": {"name": "r²SCAN+U (U = 2.5 eV on Fe) supercell, relaxed in a fixed cell", "program": "dft", "known_error": "It wasn't checked against measurement; in our tests larger cells changed it by up to 0.52 eV, and may change it by more where the two atoms aren't neighbours or leave their sites."}, "notes": ["Two nearby atoms of unlike elements, from among Ca and Fe, were exchanged in a ferromagnetic supercell of 96 atoms that repeats every 10.7 Å, and all atoms were relaxed in the fixed cell.", "An element's sites are numbered in the order in which the structure lists them.", "The remaining notes are on the crystal's structure and ground state.", "r²SCAN+U can choose the wrong magnetic order, or give one to a crystal that really has none."], "caution": "Some of these results are doubtful; see the notes after them.", "structure": {"cell": {"a": 19.235, "b": 5.357, "c": 5.334}, "sites": [["Ca", "4a", 0, 0.2447, 0], ["Ca", "8b", 0.1857, 0.2387, 0.0583], ["Fe", "8b", 0.0989, 0.2514, 0.5325], ["O", "4a", 0, 0.3134, 0.5427], ["O", "8b", 0.0851, 0.03, 0.2516], ["O", "8b", 0.1094, 0.4698, 0.812], ["O", "8b", 0.1973, 0.1988, 0.5222]], "relaxed_in": "r²SCAN+U (U = 2.5 eV on Fe)", "starting_structure": "a calculated one from the Materials Project"}, "values": {"energy_to_exchange_two_nearby_atoms_eV": 2.46}, "ground_state": {"method": "r²SCAN+U", "program": "dft", "energy_above_hull_meV_per_atom": 0, "magnetic_order": "ferromagnetic", "kind_of_order_is_decided_in_this_method": false}, "notes_on_the_results": {"notes": ["The cheapest pair is Ca2–Fe (3.27 Å), whose exchange takes 2.46 eV.", "The mean distance to the atoms that were nearest to each site goes from 2.41 to 2.22 Å with Fe on Ca2's site (6 O, which end at 1.90 to 2.97 Å) and from 1.92 to 2.19 Å with Ca on Fe's site (6 O). Those atoms are each site's nearest before the swap, and needn't be so afterwards. The distances that shorten by 0.4 Å or more, to under 3.6 Å, are 1 Fe–O from 2.49 to 1.95 Å, 1 Fe–O from 2.36 to 1.96 Å, 1 Fe–O from 4.02 to 3.55 Å, 2 O–O from 3.40 to 2.98 Å, 1 O–O from 3.99 to 3.17 Å, 1 O–O from 4.12 to 3.44 Å and 2 more, which may include new bonds. One O atom moves by 0.7 Å.", "The exchanged atoms' moments: Fe −3.8 μB, against +3.5 on its own site. Each is counted in a sphere whose size follows the atom's shortest bond, so part of a change can come from that. It changes the crystal's net moment by −10.00 μB.", "With a U, electrons can settle in several states. Those beside the swap weren't fully searched, and no start moved an electron between atoms, so a lower state may have been missed.", "The swap is set against the supercell relaxed without it, which lies 0.06 eV under the undistorted crystal. A learned potential (PET-OMat) gave DFT its first guesses, and found no other low minimum by pushing the atoms around this pair, leaving aside any in which it goes back. Also relaxed: Ca2–Fe (3.03 Å), 0.03 eV higher; Ca2–Fe (3.12 Å), 0.06 eV higher; Ca2–Fe (3.20 Å), 0.08 eV higher; Ca1–Fe (3.42 Å), 0.98 eV higher; Ca1–Fe (3.31 Å), 1.06 eV higher. Part of that comparison is only on the relaxation's coarser k-points. Further pairs were relaxed only with that potential, which puts Ca1–Fe (3.14 Å) higher, though it can misrank them, but can't rule out Ca1–Fe (3.27 Å).", "The remaining notes are on the crystal's structure and ground state.", "The magnetic order is undecided, since the lowest states are too close to rank with confidence.", "The crystal comes out as a metal with its U, which suits insulators: a U favours moments, and an order of charges or orbitals that would open a gap can be missed."]}, "run_times": {"this_property": ["The learned potential PET-OMat, relaxations of a supercell with an antisite pair (96 atoms, 8 defect positions): 78 s on 16 vCPUs (Intel Xeon).", "r²SCAN+U relaxation in a fixed cell, 15 runs (96 atoms, 16 k-points, spin-polarised): from 3.3 min (5 steps) to 4.9 min (7 steps) on 16 vCPUs (AMD EPYC), summing to 60 min.", "r²SCAN+U single point, 9 runs (spin-polarised): from 27 s (24 atoms, 64 k-points) to 3.1 min (24 atoms, 540 k-points) on 16 vCPUs (AMD EPYC), summing to 20 min.", "r²SCAN+U single point, 5 runs (96 atoms, 135 k-points, spin-polarised): 6.9 to 9.3 min each on 32 vCPUs (AMD EPYC), summing to 40 min.", "Together these used 43 vCPU-hours.", "Its runs, timed or not, include those on the perfect crystal."]}}